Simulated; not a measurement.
{"formula": "MoPO4", "space_group": "Cmcm", "property": "infrared spectrum", "method": {"name": "r²SCAN+U (U = 2.7 eV on Mo), from the harmonic vibrations at Γ and the Born charges, with those charges from Berry phases, and with the electronic permittivity in HSE06", "program": "dft", "known_error": "In our tests of r²SCAN on 200 measured infrared and Raman lines of 41 crystals, half of the frequencies were within 1.6% and nine in ten within 7%, soft ones worst, but no intensity was compared with a measurement; none of those tests was on a magnet."}, "notes": ["In our tests HSE06's electronic permittivity was 5% below the measured one in MnO, and 7 to 25% below PBEsol+U's in four oxides.", "By symmetry, the optical modes are 5Ag + 4B1g + 2B2g + 4B3g, seen in Raman spectra alone; 5B1u + 6B2u + 4B3u, seen in infrared spectra alone; and 3Au, seen in neither.", "Only a few kinds of bond are examined in naming a mode's motion, so it may also stretch others.", "The magnetic order has less symmetry than the atoms, and the modes are averaged over its domains, so any splitting that it causes is left out.", "The lines are at their harmonic, transverse frequencies. Stability away from Γ wasn't calculated. Intensities are areas, averaged over directions and for a mole of the formula as it's written. A relative one has the largest as 100, and is null where symmetry forbids the line. Brackets give the direction of the field that is absorbed. Only the main shares of the kinetic energy are given.", "The remaining notes are on the crystal's structure and ground state.", "The gap in r²SCAN+U may be too narrow, but a U on Mo or W can also open a gap in a crystal that is really a metal.", "r²SCAN+U can choose the wrong magnetic order, or give one to a crystal that really has none."], "caution": "The crystal's structure or ground state is in some doubt; see the notes after the results.", "values": {"infrared_active_lines": 15, "strongest_line_cm-1": 878, "its_intensity_km_per_mol": 1519, "total_intensity_km_per_mol": 5249, "highest_polar_longitudinal_frequency_cm-1": 1196, "lines": [{"frequency_cm-1": 161, "symmetry": "B1u (∥ c)", "relative_intensity": 0, "raman_active": false, "kinetic_energy": "Mo 67%, O 33%"}, {"frequency_cm-1": 166, "symmetry": "B3g", "relative_intensity": null, "raman_active": true, "kinetic_energy": "O 71%, P 29%", "motion": "shifts PO₄ groups"}, {"frequency_cm-1": 182, "symmetry": "Au", "relative_intensity": null, "raman_active": false, "kinetic_energy": "Mo 86%"}, {"frequency_cm-1": 184, "symmetry": "B3u (∥ a)", "relative_intensity": 2, "raman_active": false, "kinetic_energy": "O 88%", "motion": "turns PO₄ groups"}, {"frequency_cm-1": 212, "symmetry": "B1g", "relative_intensity": null, "raman_active": true, "kinetic_energy": "O 99%", "motion": "turns PO₄ groups"}, {"frequency_cm-1": 215, "symmetry": "Au", "relative_intensity": null, "raman_active": false, "kinetic_energy": "O 87%", "motion": "turns PO₄ groups"}, {"frequency_cm-1": 245, "symmetry": "B1u (∥ c)", "relative_intensity": 4, "raman_active": false, "kinetic_energy": "Mo 52%, O 30%, P 18%"}, {"frequency_cm-1": 260, "symmetry": "Ag", "relative_intensity": null, "raman_active": true, "kinetic_energy": "O 72%, P 28%", "motion": "shifts PO₄ groups"}, {"frequency_cm-1": 266, "symmetry": "B2u (∥ b)", "relative_intensity": 2, "raman_active": false, "kinetic_energy": "Mo 91%"}, {"frequency_cm-1": 282, "symmetry": "B1g", "relative_intensity": null, "raman_active": true, "kinetic_energy": "O 70%, P 30%", "motion": "shifts PO₄ groups"}, {"frequency_cm-1": 326, "symmetry": "B3u (∥ a)", "relative_intensity": 17, "raman_active": false, "kinetic_energy": "O 64%, Mo 34%"}, {"frequency_cm-1": 335, "symmetry": "B2g", "relative_intensity": null, "raman_active": true, "kinetic_energy": "O 100%", "motion": "turns PO₄ groups"}, {"frequency_cm-1": 349, "symmetry": "B2u (∥ b)", "relative_intensity": 9, "raman_active": false, "kinetic_energy": "Mo 46%, O 43%"}, {"frequency_cm-1": 405, "symmetry": "B1u (∥ c)", "relative_intensity": 18, "raman_active": false, "kinetic_energy": "O 68%, Mo 28%", "motion": "turns PO₄ groups"}, {"frequency_cm-1": 426, "symmetry": "B3g", "relative_intensity": null, "raman_active": true, "kinetic_energy": "O 86%", "motion": "turns PO₄ groups"}, {"frequency_cm-1": 441, "symmetry": "Ag", "relative_intensity": null, "raman_active": true, "kinetic_energy": "O 96%", "motion": "bends PO₄ groups"}, {"frequency_cm-1": 463, "symmetry": "B2u (∥ b)", "relative_intensity": 16, "raman_active": false, "kinetic_energy": "O 88%", "motion": "bends PO₄ groups"}, {"frequency_cm-1": 480, "symmetry": "Au", "relative_intensity": null, "raman_active": false, "kinetic_energy": "O 98%", "motion": "bends PO₄ groups"}, {"frequency_cm-1": 509, "symmetry": "B2g", "relative_intensity": null, "raman_active": true, "kinetic_energy": "O 100%", "motion": "bends PO₄ groups"}, {"frequency_cm-1": 536, "symmetry": "B1g", "relative_intensity": null, "raman_active": true, "kinetic_energy": "O 68%, P 32%", "motion": "bends PO₄ groups"}, {"frequency_cm-1": 538, "symmetry": "B3u (∥ a)", "relative_intensity": 4, "raman_active": false, "kinetic_energy": "O 52%, P 42%", "motion": "bends PO₄ groups"}, {"frequency_cm-1": 541, "symmetry": "B2u (∥ b)", "relative_intensity": 8, "raman_active": false, "kinetic_energy": "O 67%, P 32%", "motion": "bends PO₄ groups"}, {"frequency_cm-1": 544, "symmetry": "Ag", "relative_intensity": null, "raman_active": true, "kinetic_energy": "O 70%, P 30%", "motion": "bends PO₄ groups"}, {"frequency_cm-1": 650, "symmetry": "B1u (∥ c)", "relative_intensity": 18, "raman_active": false, "kinetic_energy": "O 76%, P 20%", "motion": "bends PO₄ groups"}, {"frequency_cm-1": 683, "symmetry": "B3g", "relative_intensity": null, "raman_active": true, "kinetic_energy": "O 86%", "motion": "bends PO₄ groups"}, {"frequency_cm-1": 878, "symmetry": "B3u (∥ a)", "relative_intensity": 100, "raman_active": false, "kinetic_energy": "O 62%, P 38%", "motion": "stretches P–O antisymmetrically"}, {"frequency_cm-1": 906, "symmetry": "B1g", "relative_intensity": null, "raman_active": true, "kinetic_energy": "O 64%, P 36%", "motion": "stretches P–O antisymmetrically"}, {"frequency_cm-1": 911, "symmetry": "B2u (∥ b)", "relative_intensity": 28, "raman_active": false, "kinetic_energy": "O 81%, P 18%", "motion": "stretches P–O"}, {"frequency_cm-1": 937, "symmetry": "Ag", "relative_intensity": null, "raman_active": true, "kinetic_energy": "O 85%", "motion": "stretches P–O"}, {"frequency_cm-1": 1060, "symmetry": "B2u (∥ b)", "relative_intensity": 63, "raman_active": false, "kinetic_energy": "O 78%, P 21%", "motion": "stretches P–O"}, {"frequency_cm-1": 1078, "symmetry": "Ag", "relative_intensity": null, "raman_active": true, "kinetic_energy": "O 77%, P 23%", "motion": "stretches P–O"}, {"frequency_cm-1": 1120, "symmetry": "B1u (∥ c)", "relative_intensity": 54, "raman_active": false, "kinetic_energy": "O 59%, P 41%", "motion": "stretches P–O antisymmetrically"}, {"frequency_cm-1": 1206, "symmetry": "B3g", "relative_intensity": null, "raman_active": true, "kinetic_energy": "O 58%, P 42%", "motion": "stretches P–O antisymmetrically"}]}, "structure": {"cell": {"a": 5.301, "b": 8.093, "c": 6.625}, "sites": [["Mo", "4a", 0, 0, 0], ["P", "4c", 0, 0.352, 0.25], ["O", "8f", 0, 0.2538, 0.0567], ["O", "8g", 0.2401, 0.4667, 0.25]], "relaxed_in": "r²SCAN+U (U = 2.7 eV on Mo)", "starting_structure": "a calculated one from the Alexandria database"}, "ground_state": {"method": "r²SCAN+U", "program": "dft", "energy_above_hull_meV_per_atom": 0, "magnetic_order": "antiferromagnetic"}, "notes_on_the_results": {"notes": ["The Born charges, as means over directions and each element's atoms, are 3.50 for Mo, 4.08 for P and −1.89 for O. A line's dipole needn't follow from the mean Born charges, since their principal values run from −3.20 to −0.89 for O.", "The remaining notes are on the crystal's structure and ground state.", "Learned potentials relaxed some other structures of this formula and put them higher, and DFT didn't calculate them, so one may still be lower.", "The lowest calculated mixture of competing phases rests on the fitted energy of Mo, with which that metal's compounds are usually off by 0.1 eV for each of its atoms, and seldom by over 0.3. Alloys and other metal-rich compounds of Mo are left out in r²SCAN+U, and one of them might lower the mixture.", "A U works against bonds between atoms of Mo or W, and favours moments in their place. In this crystal, atoms of Mo or W have moments, and their polyhedra share edges or faces. Not all such neighbours really bond. But if these do, their moments, their couplings and the gap may be false, and a form with shorter bonds may be more stable. An oxide may also seem much more stable than it is: of 36 with such moments, the U lowered the energy above the hull in 28, and by over 100 meV per atom in 11."]}, "run_times": {"this_property": ["r²SCAN+U finite-difference Γ-point phonons with their ground state (24 atoms, 36 k-points, spin-polarised): 3.8 min on 16 vCPUs (Intel Xeon).", "r²SCAN+U single point with Berry-phase polarisation, 22 runs (24 atoms, 60 k-points, spin-polarised): 5 to 39 s each on 16 vCPUs, summing to 8.2 min.", "HSE06 single point (24 atoms, 12 k-points, spin-polarised): 24 s on 16 vCPUs (Intel Xeon).", "HSE06 DFPT permittivity and Born charges with their ground state (24 atoms, 12 k-points, further k-points of its own for the field's response, spin-polarised): 2.5 min on 16 vCPUs (AMD EPYC).", "Together these used 3.9 vCPU-hours."]}}